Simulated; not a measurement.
{"formula": "Ba4GaNb3O12", "space_group": "Im-3m", "property": "optical response and colour of a metal", "method": {"name": "r²SCAN", "program": "dft", "known_error": "In our tests on 21 metals, its reflectance near 633 nm missed the measured one by 4 percentage points in the median, but by 19 to 28 in copper, TiN and AuAl₂, and in an earlier test by 38 in VN."}, "notes": ["The spectrum is that of independent particles, without local fields or spin–orbit coupling. The free electrons' damping isn't calculated, but taken as 0.1 eV. The transitions between bands are smeared by 0.1 eV, and their lifetimes, which would smooth peaks and dips, are left out.", "A reflectance is a flat surface's at normal incidence, and the colour is that of its mirror reflection in daylight. They and ε are means over polarisations. The film is free-standing and has that mean ε, and the sunlight is AM1.5G. The sphere is far smaller than the wavelength, and a value for a range is a mean over photon energy. The dip is the lowest clear local minimum from 390 to 750 nm, and its place is only rough.", "These are the figures of the magnetic order that is given, and can change much with that order. The plasma energy and colour can be far off if the moments are false.", "The lowest plasmon is taken as the first energy at which ε₁ rises through zero with an ε₂ under 2, or under 5 if that zero is sharp. The strongest peak of energy loss can lie far higher.", "The remaining notes are on the crystal's structure and ground state.", "Without a U, r²SCAN can turn an insulating oxide or halide with moments into a metal.", "r²SCAN can give a metal moments that are too large, or that the real one lacks, and can choose the wrong order."], "caution": "The crystal's structure or ground state is in some doubt; see the notes after the results.", "values": {"unscreened_plasma_energy_of_free_electrons_eV": 1.92, "lowest_plasmon_eV": 0.62, "interband_onset_eV": null, "width_of_clear_window_above_plasmon_eV": 0.07, "reflectance_percent": {"450 nm": 13, "550 nm": 10, "633 nm": 6, "650 nm": 5}, "permittivity_at_633_nm": {"ε1": 2.8, "ε2": 0.16}, "dip_in_reflectance": {"wavelength_nm": 740, "reflectance_percent": 2}, "interband_ε2": {"0.5 eV": 0.27, "0.75 eV": 3.4, "1 eV": 11, "1.25 eV": 3.3, "1.5 eV": 1.2, "2 eV": 0.09, "3 eV": 0.41, "5 eV": 5.6}, "colour_CIELAB": {"L*": 37, "a*": -4, "b*": -10, "C*": 11}, "sunlight_absorbed_by_an_opaque_piece_percent": 80, "daylight_through_a_10_nm_film_percent": 96, "absorption_of_a_small_sphere_in_water_um2_per_um3": {"400 to 700 nm": 0.9, "700 to 1350 nm": 15}, "mean_interband_ε2_from_800_to_2500_nm": 4.6}, "structure": {"cell": {"a": 8.148}, "sites": [["Ba", "8c", 0.25, 0.25, 0.25], ["Ga", "2a", 0, 0, 0], ["Nb", "6b", 0, 0.5, 0.5], ["O", "12d", 0.25, 0, 0.5], ["O", "12e", 0.2509, 0, 0]], "relaxed_in": "r²SCAN", "starting_structure": "a calculated one from the Alexandria database"}, "ground_state": {"method": "r²SCAN", "program": "dft", "energy_above_hull_meV_per_atom": 52, "magnetic_order": "ferromagnetic"}, "notes_on_the_results": {"notes": ["With the transitions between bands, the lowest plasmon lies at 0.62 eV, where the mean ε₁ rises through zero and ε₂, with the free electrons' part, is 1.7.", "Up to 8 eV, the mean ε₂ of the transitions between bands has local peaks of 12 at 1.0 eV, 0.46 at 3.1 eV and 6.0 at 5.1 eV. It is already over 1 at 0.3 eV, the lowest energy that is looked at, so no onset is given. But it falls under 1 higher up. Counting only energies below 5 eV, it stays there longest from 1.55 eV, and that stretch ends at 3.89 eV. It stays under 1 from the plasmon up to 0.69 eV, which is a clear window of 0.07 eV, less than the transitions are smeared by.", "Between 0.5 and 5 eV, a small sphere of it in water absorbs with its most prominent peak at 1.28 eV, where its cross-section for each volume is 32 μm² per μm³ and ε is −1.6 + 3.1i. The sphere's plasmon needs ε₁ near −3.5 and a small ε₂.", "The remaining notes are on the crystal's structure and ground state.", "The Nb ions lie on a symmetry axis and, by a rough count from the net moment, may have their d level partly filled, and no run started from a Jahn–Teller distortion that alternates from ion to ion. So r²SCAN could have missed a gap that needs such a distortion, or an order of the orbitals or charges.", "The ground state's Fermi level lies about 0.7 eV above a gap of about 2.6 eV, with 2 electrons between them for every 20 atoms."]}, "run_times": {"this_property": ["r²SCAN single point with independent-particle optics (20 atoms, 8×8×8 k-mesh, 204 bands, k·p interpolation between the k-points, spin-polarised): 62 s on 16 vCPUs (AMD EPYC)."]}}